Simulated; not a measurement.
{"formula": "TiV3Ge2C2", "space_group": "P3m1", "property": "relaxed structure and formation energy", "method": {"name": "r²SCAN", "program": "dft", "known_error": "On magnetic metals in our tests, it missed measured formation enthalpies by 0.08 eV per atom and volumes by 2% on average. Its competing phases and elements may have used any of our builds. Put on one zero, their energies agreed within 0.13 meV per atom in nine of ten, but about one magnetic run in fifty ended in another state."}, "notes": ["A learned potential took the relaxation's first steps, and DFT finished it. No distortion of lower symmetry was looked for, except any that an order of spins or orbitals brings, so the crystal may be unstable against one.", "The hull is built from a list of measured and predicted phases of these elements, in the same method. Most of those were relaxed by a learned potential and then loosely by DFT, which in a few left the potential's cell as it was.", "In our tests the cohesive energies of 22 transition metals missed by 0.4 eV per atom on average, and a compound carries its elements' errors in proportion.", "The states at the Fermi level are averaged over about 0.1 eV.", "A label such as V1 counts that element's sites, in the structure's order.", "The formation energy is relative to ω-Ti (lower in r²SCAN than its usual form), bcc V, diamond Ge and graphite.", "Our list of phases has no other structure of this formula, so none was compared."], "caution": "Some of these results are doubtful; see the notes after them.", "structure": {"cell": {"a": 3.02, "c": 12.25}, "sites": [["Ti", "1a", 0, 0, 0], ["V", "1a", 0, 0, 0.3283], ["V", "1b", "1/3", "2/3", 0.5013], ["V", "1b", "1/3", "2/3", 0.8165], ["Ge", "1a", 0, 0, 0.6586], ["Ge", "1b", "1/3", "2/3", 0.1693], ["C", "1c", "2/3", "1/3", 0.4145], ["C", "1c", "2/3", "1/3", 0.904]], "relaxed_in": "r²SCAN", "before_relaxation": {"source": "a calculated one from the Open Quantum Materials Database", "space_group": "P3m1", "cell": {"a": 3.016, "c": 12.395}, "sites": [["Ti", "1a", 0, 0, 0], ["V", "1a", 0, 0, 0.3284], ["V", "1b", "1/3", "2/3", 0.4992], ["V", "1b", "1/3", "2/3", 0.8179], ["Ge", "1a", 0, 0, 0.6583], ["Ge", "1b", "1/3", "2/3", 0.1689], ["C", "1c", "2/3", "1/3", 0.4136], ["C", "1c", "2/3", "1/3", 0.9043]]}}, "values": {"formation_energy_eV_per_atom": -0.622, "energy_above_hull_meV_per_atom": 5, "cohesive_energy_eV_per_atom": 5.83, "band_gap_eV": 0.0, "states_at_fermi_level_per_eV_per_atom": 0.48, "unenhanced_sommerfeld_coefficient_mJ_per_K2_per_mol_of_atoms": 1.14, "density_g_per_cm3": 6.35, "volume_Å3_per_atom": 12.1, "magnetic_order": "antiferromagnetic", "kind_of_order_is_decided_in_this_method": false, "net_moment_μB_per_formula_unit": 0.0, "dimensions_of_bonding": 3, "is_polar": true, "nearest_neighbours_Å": {"V–C": 2.04, "Ti–C": 2.1, "V–Ge": 2.6}, "neighbours": {"Ti": "3 C at 2.10 Å, 3 Ge at 2.71 Å, 3 V at 2.84 Å and 6 Ti at 3.02 Å", "V1 and V2": "3 C at 2.04 Å, 3 Ge at 2.60 to 2.61 Å and 9 V at 2.74 to 3.02 Å", "V3": "3 C at 2.05 Å, 3 Ge at 2.60 Å, 3 Ti at 2.84 Å and 6 V at 3.02 Å", "Ge1": "6 V at 2.60 Å and 6 Ge at 3.02 Å", "Ge2": "3 V at 2.61 Å, 3 Ti at 2.71 Å and 6 Ge at 3.02 Å", "C1": "6 V at 2.04 Å [CV₆ octahedron, angles 85 to 96°]", "C2": "3 V at 2.05 Å and 3 Ti at 2.10 Å [CV₃Ti₃ octahedron, angles 87 to 95°]"}, "lowest_mixture_of_other_formulas": [{"formula": "V2GeC", "space_group": "P6_3/mmc", "share_of_atoms": 0.646, "formation_energy_eV_per_atom": -0.536, "structure_is_from": "the Materials Project"}, {"formula": "Ti3GeC2", "space_group": "P6_3/mmc", "share_of_atoms": 0.25, "formation_energy_eV_per_atom": -0.951, "structure_is_from": "the Materials Project"}, {"formula": "V10Ge6C", "space_group": "P-31m", "share_of_atoms": 0.088, "formation_energy_eV_per_atom": -0.481, "structure_is_by_analogy": true}, {"formula": "Ge", "share_of_atoms": 0.016}], "energy_above_that_mixture_meV_per_atom": 5}, "notes_on_the_results": {"notes": ["Through its 3 C, Ti shares edges with 3 V, and corners with 6 Ti (Ti–C–Ti 92°) and 3 V. Through their 3 C, V1 and V2 each share edges with 3 V, and corners with 9 V (V–C–V 95 to 180°). Through its 3 C, V3 shares edges with 3 Ti, and corners with 3 Ti and 6 V (V–C–V 95°). That count leaves out Ge.", "The relaxed crystal is itself among the listed phases, one from OQMD.", "The magnetic order is undecided, since the lowest states are too close to rank with confidence. DFT often gives a metal weak moments that the real one lacks, so this one's may not be real."]}, "run_times": {"relaxation_and_ground_state": ["The learned potential PET-OMat, first guess at the structure, which DFT may not use (8 atoms): 9 s on 4 vCPUs (AMD EPYC).", "r²SCAN single point, 6 runs (8 atoms): from 10 s (432 k-points, light settings) to 33 s (972 k-points, spin-polarised) on 4 vCPUs (AMD EPYC), summing to 1.7 min.", "r²SCAN single point, 3 runs (spin-polarised): from 8 s (16 atoms, 225 k-points, light settings) to 18 s (16 atoms, 512 k-points) on 16 vCPUs (AMD EPYC), summing to 37 s.", "r²SCAN relaxation (8 atoms, 432 k-points, spin-polarised, 5 steps): 12 s on 16 vCPUs (AMD EPYC).", "r²SCAN single point, 3 runs (spin-polarised, light settings): from 73 s (16 atoms, 216 k-points) to 4.9 min (32 atoms, 108 k-points) on 16 vCPUs (AMD EPYC), summing to 7.7 min.", "r²SCAN single point with band energies (16 atoms, 512 k-points, bands at 122 k-points, spin-polarised): 36 s on 16 vCPUs (AMD EPYC).", "Together these used 2.5 vCPU-hours."]}}